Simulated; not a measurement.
{"formula": "SrMg3Ir", "space_group": "P4/nmm", "property": "electric field gradients and quadrupole couplings", "method": {"name": "r²SCAN", "program": "dft", "known_error": "These runs use's own PAW data, which differ from the ground state's."}, "notes": ["The gradients are for atoms at rest. Vzz is the tensor's principal value of largest size. A coupling is the size of eQVzz/h, for the isotope's tabulated quadrupole moment Q (Stone, IAEA, INDC(NDS)-0833, 2021). A site's number counts its element's sites in the structure's order.", "Spin–orbit coupling is left out, which can move the gradients at and beside Ir. In our tests it moved some heavy elements' by next to nothing, and Bi's in Bi₂Se₃ by over half."], "caution": "Some of these results are doubtful; see the notes after them.", "structure": {"origin_choice": 2, "cell": {"a": 7.123, "c": 5.082}, "sites": [["Sr", "2a", 0.75, 0.25, 0], ["Mg", "2c", 0.25, 0.25, 0.0538], ["Mg", "4e", 0, 0, 0.5], ["Ir", "2c", 0.25, 0.25, 0.5551]], "relaxed_in": "r²SCAN", "starting_structure": "a calculated one from the Open Quantum Materials Database"}, "values": {"sites": {"Sr": {"Vzz_1e21_V_per_m2": 0.37, "asymmetry": 0.0, "isotope": "87Sr", "quadrupole_coupling_size_MHz": 2.72, "highest_NQR_line_MHz": 0.454}, "Mg1": {"Vzz_1e21_V_per_m2": -4.17, "asymmetry": 0.0, "isotope": "25Mg", "quadrupole_coupling_size_MHz": 20.1, "highest_NQR_line_MHz": 6.02}, "Mg2": {"Vzz_1e21_V_per_m2": -4.14, "asymmetry": 0.0, "isotope": "25Mg", "quadrupole_coupling_size_MHz": 19.9, "highest_NQR_line_MHz": 5.98}, "Ir": {"Vzz_1e21_V_per_m2": -0.82, "asymmetry": 0.0, "Vzz_axis": "along c (towards a neighbouring Mg)", "isotope": "191Ir", "quadrupole_coupling_size_MHz": 16.3, "highest_NQR_line_MHz": 8.13}}}, "ground_state": {"method": "r²SCAN", "program": "dft", "energy_above_hull_meV_per_atom": 39, "magnetic_order": "none"}, "notes_on_the_results": {"notes": ["At Ir, a coarser mesh of k-points changes the gradient by 24%.", "By Löwdin's projections in the DFT code, Ir's d orbitals hold 8.82 electrons, and dxy + dx²−y² − (dxz + dyz)/2 − dz² is 0.00, with z along the axis of Vzz. These counts move charge from anions to cations, so they compare only between sites with like neighbours, and to about 0.03 electron. A positive imbalance makes Vzz more positive, but uneven p orbitals, which aren't counted, often outweigh it.", "The gradient at Ir is less sure than the known error says.", "At Sr, Mg1 and Mg2, a coarser mesh of k-points may change the gradient by up to a quarter, or by 0.04 × 10²¹ V/m² where it is small.", "The remaining notes are on the crystal's structure and ground state.", "The crystal's relaxation moved far from the starting structure."]}, "run_times": {"this_property": ["r²SCAN single point with electric field gradients (10 atoms, 1,568 k-points): 2.3 min on 4 vCPUs (Intel Xeon).", "r²SCAN single point with electric field gradients on a coarser k-mesh as a check (10 atoms, 784 k-points): 97 s on 4 vCPUs (Intel Xeon).", "r²SCAN single point (10 atoms, 350 k-points): 16 s on 4 vCPUs (AMD EPYC).", "Together these used 17 vCPU-minutes."]}}